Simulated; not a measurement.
{"material": "amorphous SiO₂/largely crystalline HfO₂ with an oxide layer of 50% Cs and 50% Sc", "family": "dipole layers between amorphous silica and largely crystalline hafnia", "design": {"dopant": "Cs", "codopant": "Sc", "share": 50}, "added_cations_1e14_per_cm2": {"Cs": 3.63, "Sc": 3.63}, "method": "Learned potentials made this structure. NEP89 quenched the two films, and PET-MAD relaxed them, and then, with every mass set to 25 u, melted the middle of the stack at 5000 K, held it at 3200 K for 4.5 ps, cooled it to 1400 K in 9 ps and then to 100 K, and relaxed it. r²SCAN at 500 eV (PAW, Γ point, dipole correction) then relaxed it for up to 12 steps, towards 0.12 eV/Å. Atoms tagged 0 stayed where the potentials put them, and those tagged 2 moved as one body. The undoped stacks' and crystalline oxides' values were calculated beforehand in the DFT code, with the same PAW files. A threshold shift is the vacuum step of a blank, which is the same stack with a layer of HfO₂, less this stack's.", "check_against_measurements": "This method missed its check: for six elements, differences between mean shifts were 0.32 V off, where 0.25 was allowed and predicting no change gives 0.44. That supports a large change's direction, and not its size. The other quantities are unchecked. No measured shift was compared for Cs. Measured with Sc alone, in other stacks: −0.05 V for a whole film of its oxide, with fixed charge taken out (Adachi et al., ECS Transactions 11(4), 157, 2007).", "limits": "There is no silicon channel, gate metal or fixed charge, and the layer was put at the interface by hand. The potentials have no explicit long-range electrostatics. PET-MAD's energies favour large dipoles more than r²SCAN's do, so it probably exaggerates differences between layers. The slab's free faces can set its gap. The melt's height is fixed by an assumed volume for each oxide, which the added thickness mostly repeats.", "note": "This is one small glass. Its step scatters from glass to glass by 0.6 to 1.2 V, depending on the layer, so only the mean of many is a prediction. A state's shares are as the DFT code divides it among the atoms, and another division would give other shares.", "zero_of_the_shifts": "The blank only adds HfO₂ to HfO₂, which should shift nothing, yet its vacuum step lies 0.26 ± 0.05 V from that of the stack with no layer, for an unknown cause. So the zero of these shifts is unsure by about that much, and those from the blank were mostly more negative than the measured ones.", "threshold_shift_of_all_cells_V": {"mean": -1.004, "standard_error": 0.094, "cells": 127, "mean_from_the_stack_with_no_layer": -0.738}, "r2SCAN": {"vacuum_step_hafnia_less_silica_eV": -1.526, "slab_gap_eV": 3.954, "highest_filled_state_shares": {"O": 0.95, "Si": 0.0, "Hf": 0.04, "Cs": 0.0, "Sc": 0.0}, "lowest_empty_state_shares": {"O": 0.38, "Si": 0.0, "Hf": 0.42, "Cs": 0.0, "Sc": 0.2}, "threshold_shift_V": 0.108, "largest_force_left_eV_per_angstrom": 0.06, "dopants": {"Cs": {"effective_coordination_number": 6.77, "oxygen_bond_angstrom": 3.182, "share_of_its_oxygens_on_Si": 0.48, "share_of_its_oxygens_on_Hf": 0.52}, "Sc": {"effective_coordination_number": 4.23, "oxygen_bond_angstrom": 2.043, "share_of_its_oxygens_on_Si": 0.41, "share_of_its_oxygens_on_Hf": 0.59}}, "Si_O_Si_bridges": 45, "oxygens_on_one_Si": 6, "O_O_bonds": 0}, "structure_from_the_learned_potentials": {"cell_angstrom": [10.5, 10.5, 30.0], "elements": "O O O O O O Si O O O O O Si Si O O Si O O Si O O Si Si O O O Si O Si Si O O O O O Si O O O Si O O Si Si Si O Si Si Si Si Si O O Si Si O O O O O Si O O Si O O O O O O O Hf O Hf Hf O Hf Hf Hf O Hf O O O O O O O Hf Hf O Hf Hf O O O O Hf O O O Hf O O O O Hf O O O O O Hf O O O Hf Hf Hf O Hf O O O Hf Hf O O O O O O O O O O Hf Hf O O O Hf O O O Cs Sc O Sc Cs Sc Cs O O Sc O Cs O O", "tags": "1101110100001111010000111111010101100110101000101111100111111001100000012111212122221221212121112122112121121112211121111222212211221222212111221111111111111111", "positions_angstrom": [[7.938, 4.552, 10.634], [4.247, 1.565, 12.616], [5.738, 10.232, 6.444], [4.36, 5.928, 11.318], [0.519, 5.566, 14.49], [4.832, 2.058, 10.152], [6.43, 6.566, 7.672], [0.79, 5.849, 11.902], [1.25, 0.537, 7.557], [0.655, 1.933, 5.436], [3.642, 8.702, 6.882], [6.142, 5.999, 9.194], [6.719, 5.502, 13.685], [5.122, 6.874, 10.213], [10.068, 1.293, 9.22], [6.189, 0.148, 11.403], [0.728, 7.141, 8.073], [2.305, 2.052, 9.45], [9.621, 7.134, 5.526], [8.644, 1.46, 8.411], [10.139, 5.967, 7.83], [3.02, 0.403, 5.764], [3.989, 5.583, 12.88], [0.07, 1.978, 12.394], [8.031, 9.186, 12.392], [9.408, 2.529, 11.417], [9.608, 9.094, 14.538], [1.088, 4.852, 13.183], [0.461, 9.756, 5.331], [6.397, 9.159, 12.049], [0.999, 1.764, 8.593], [2.582, 10.154, 13.404], [2.16, 6.698, 7.42], [0.823, 7.354, 9.709], [6.75, 2.586, 11.894], [4.944, 6.432, 6.958], [1.363, 0.512, 5.94], [7.722, 2.349, 9.39], [9.912, 0.592, 12.977], [7.773, 0.113, 8.185], [3.62, 1.125, 9.632], [8.379, 9.39, 6.014], [6.806, 6.452, 12.335], [7.14, 9.61, 7.072], [4.124, 10.233, 6.821], [3.674, 7.267, 7.593], [7.112, 5.976, 15.126], [10.28, 2.947, 6.421], [0.156, 7.175, 11.178], [9.548, 9.448, 12.974], [2.87, 0.656, 12.228], [7.966, 2.962, 10.853], [9.079, 6.792, 11.057], [0.056, 8.493, 7.477], [9.87, 8.713, 6.025], [5.51, 1.583, 11.55], [1.562, 1.579, 11.928], [0.117, 8.565, 12.055], [5.292, 4.737, 13.532], [5.52, 9.038, 13.384], [0.398, 3.332, 13.264], [9.252, 5.818, 6.474], [8.962, 2.128, 6.959], [5.871, 8.184, 10.825], [8.124, 5.711, 11.707], [9.746, 4.379, 5.83], [3.961, 7.389, 9.188], [6.796, 8.162, 7.735], [7.65, 5.815, 6.879], [4.055, 0.388, 8.315], [0.745, 3.134, 7.737], [3.263, 0.024, 10.778], [5.232, 6.719, 23.139], [0.328, 7.907, 18.758], [3.697, 0.074, 20.571], [9.109, 6.935, 18.558], [5.231, 2.835, 24.612], [6.958, 2.201, 20.401], [3.481, 4.131, 24.242], [1.549, 1.383, 18.731], [1.732, 2.836, 24.614], [6.983, 9.382, 24.24], [10.482, 0.352, 22.854], [6.981, 2.881, 22.658], [5.068, 1.582, 21.04], [5.234, 8.087, 24.61], [5.231, 0.028, 24.664], [2.341, 9.148, 20.642], [3.48, 2.88, 22.657], [2.919, 9.261, 17.297], [3.482, 9.382, 24.24], [8.922, 9.123, 20.384], [6.979, 4.131, 24.242], [0.418, 8.661, 20.585], [6.938, 0.129, 19.722], [10.174, 5.159, 18.949], [3.482, 0.353, 22.85], [8.276, 3.928, 20.438], [8.73, 6.718, 23.14], [10.485, 8.132, 22.653], [1.35, 0.136, 17.128], [10.242, 2.24, 18.576], [10.482, 9.379, 24.241], [2.256, 1.679, 20.814], [3.483, 5.604, 22.853], [7.154, 7.491, 19.219], [5.653, 3.882, 20.054], [1.731, 6.717, 23.138], [2.846, 2.954, 18.576], [9.023, 9.89, 17.466], [0.398, 0.047, 19.776], [8.732, 8.086, 24.611], [8.731, 0.028, 24.669], [6.893, 5.511, 20.173], [1.497, 6.836, 21.087], [3.183, 5.241, 20.087], [10.483, 2.879, 22.66], [8.879, 3.69, 18.1], [8.994, 0.421, 19.134], [3.645, 3.409, 20.323], [9.11, 3.859, 16.189], [5.233, 1.468, 23.139], [3.483, 8.131, 22.655], [1.731, 5.277, 24.665], [5.231, 5.277, 24.666], [6.907, 8.86, 20.608], [1.732, 1.468, 23.142], [8.733, 2.837, 24.615], [7.635, 2.152, 18.471], [5.365, 6.591, 21.043], [8.728, 5.277, 24.668], [6.98, 5.604, 22.852], [3.442, 0.307, 18.663], [6.985, 8.132, 22.654], [1.731, 8.086, 24.609], [6.984, 0.356, 22.852], [1.733, 0.027, 24.667], [3.454, 7.269, 20.381], [10.481, 4.131, 24.244], [4.218, 9.707, 15.948], [7.628, 5.311, 18.304], [8.788, 6.369, 20.975], [8.734, 1.469, 23.143], [10.479, 5.604, 22.854], [1.853, 8.288, 15.942], [8.294, 4.892, 13.192], [3.373, 2.183, 15.378], [10.472, 8.954, 16.326], [2.709, 4.564, 13.074], [10.041, 4.743, 20.883], [6.654, 8.445, 16.362], [9.167, 5.547, 15.237], [2.113, 5.534, 17.075], [4.923, 9.045, 20.63], [9.416, 7.028, 16.628], [3.687, 8.768, 14.257], [3.709, 6.857, 13.78], [7.848, 1.363, 15.112], [3.518, 7.729, 18.481], [8.682, 1.448, 21.078]]}, "structure_after_r2SCAN": {"cell_angstrom": [10.5, 10.5, 30.0], "elements": "O O O O O O Si O O O O O Si Si O O Si O O Si O O Si Si O O O Si O Si Si O O O O O Si O O O Si O O Si Si Si O Si Si Si Si Si O O Si Si O O O O O Si O O Si O O O O O O O Hf O Hf Hf O Hf Hf Hf O Hf O O O O O O O Hf Hf O Hf Hf O O O O Hf O O O Hf O O O O Hf O O O O O Hf O O O Hf Hf Hf O Hf O O O Hf Hf O O O O O O O O O O Hf Hf O O O Hf O O O Cs Sc O Sc Cs Sc Cs O O Sc O Cs O O", "tags": "1101110100001111010000111111010101100110101000101111100111111001100000012111212122221221212121112122112121121112211121111222212211221222212111221111111111111111", "positions_angstrom": [[7.911, 4.596, 10.7], [4.354, 1.538, 12.616], [5.738, 10.232, 6.444], [4.488, 5.952, 11.368], [0.72, 5.637, 14.476], [4.861, 2.049, 10.15], [6.43, 6.566, 7.672], [1.032, 5.946, 11.906], [1.25, 0.537, 7.557], [0.655, 1.933, 5.436], [3.642, 8.702, 6.882], [6.142, 5.999, 9.194], [6.889, 5.552, 13.796], [5.155, 6.892, 10.206], [10.071, 1.276, 9.214], [6.26, 0.124, 11.329], [0.728, 7.141, 8.073], [2.306, 2.034, 9.455], [9.621, 7.134, 5.526], [8.644, 1.46, 8.411], [10.139, 5.967, 7.83], [3.02, 0.403, 5.764], [4.161, 5.604, 12.936], [0.168, 2.058, 12.358], [8.137, 9.228, 12.382], [9.508, 2.626, 11.374], [9.792, 9.192, 14.514], [1.272, 4.912, 13.168], [0.461, 9.756, 5.331], [6.501, 9.164, 12.028], [0.999, 1.764, 8.593], [2.692, 10.163, 13.454], [2.16, 6.698, 7.42], [0.858, 7.381, 9.691], [6.833, 2.547, 11.891], [4.944, 6.432, 6.958], [1.363, 0.512, 5.94], [7.764, 2.394, 9.389], [9.972, 0.674, 12.916], [7.773, 0.113, 8.185], [3.634, 1.123, 9.64], [8.379, 9.39, 6.014], [6.974, 6.546, 12.479], [7.14, 9.61, 7.072], [4.124, 10.233, 6.821], [3.674, 7.267, 7.593], [7.322, 6.006, 15.236], [10.28, 2.947, 6.421], [0.281, 7.211, 11.196], [9.654, 9.521, 12.943], [2.958, 0.656, 12.261], [8.025, 2.998, 10.856], [9.231, 6.735, 11.147], [0.056, 8.493, 7.477], [9.87, 8.713, 6.025], [5.589, 1.558, 11.52], [1.666, 1.604, 11.972], [0.211, 8.629, 12.022], [5.469, 4.778, 13.611], [5.635, 9.07, 13.367], [0.512, 3.431, 13.195], [9.252, 5.818, 6.474], [8.962, 2.128, 6.959], [5.974, 8.158, 10.818], [8.212, 5.717, 11.79], [9.746, 4.379, 5.83], [3.961, 7.389, 9.188], [6.796, 8.162, 7.735], [7.65, 5.815, 6.879], [4.055, 0.388, 8.315], [0.745, 3.134, 7.737], [3.302, 0.024, 10.796], [5.742, 6.789, 23.175], [0.798, 7.968, 18.782], [4.176, 0.111, 20.608], [9.559, 7.046, 18.54], [5.742, 2.905, 24.648], [7.465, 2.274, 20.45], [3.992, 4.201, 24.278], [2.034, 1.447, 18.771], [2.242, 2.905, 24.65], [7.493, 9.452, 24.276], [10.992, 0.422, 22.89], [7.492, 2.951, 22.694], [5.565, 1.635, 21.072], [5.744, 8.157, 24.646], [5.742, 0.097, 24.7], [2.817, 9.194, 20.731], [3.99, 2.95, 22.693], [3.249, 9.295, 17.34], [3.992, 9.451, 24.276], [9.414, 9.215, 20.446], [7.49, 4.201, 24.278], [0.895, 8.707, 20.612], [7.429, 0.21, 19.765], [10.667, 5.268, 18.93], [3.992, 0.423, 22.886], [8.818, 4.02, 20.477], [9.24, 6.787, 23.176], [10.996, 8.201, 22.69], [1.75, 0.222, 17.15], [10.74, 2.312, 18.6], [10.992, 9.449, 24.277], [2.755, 1.744, 20.845], [3.993, 5.674, 22.889], [7.636, 7.584, 19.252], [6.173, 3.951, 20.093], [2.242, 6.787, 23.174], [3.374, 2.991, 18.606], [9.454, 9.891, 17.539], [0.899, 0.095, 19.799], [9.242, 8.156, 24.647], [9.242, 0.098, 24.705], [7.405, 5.584, 20.223], [1.965, 6.858, 21.11], [3.689, 5.276, 20.156], [10.993, 2.949, 22.696], [9.377, 3.766, 18.16], [9.489, 0.494, 19.176], [4.164, 3.45, 20.35], [9.49, 3.929, 16.238], [5.743, 1.538, 23.175], [3.993, 8.2, 22.691], [2.242, 5.347, 24.701], [5.742, 5.347, 24.703], [7.403, 8.943, 20.649], [2.242, 1.537, 23.178], [9.243, 2.906, 24.651], [8.137, 2.228, 18.524], [5.866, 6.651, 21.081], [9.238, 5.347, 24.704], [7.491, 5.673, 22.888], [3.862, 0.3, 18.702], [7.496, 8.202, 22.69], [2.242, 8.155, 24.645], [7.494, 0.425, 22.888], [2.243, 0.096, 24.703], [3.94, 7.312, 20.403], [10.991, 4.201, 24.28], [4.508, 9.731, 15.968], [8.117, 5.389, 18.352], [9.298, 6.479, 21.008], [9.244, 1.538, 23.179], [10.99, 5.673, 22.89], [2.182, 8.353, 15.941], [8.404, 4.874, 13.258], [3.664, 2.196, 15.39], [10.803, 9.049, 16.248], [2.884, 4.576, 13.1], [10.592, 4.917, 20.876], [7.003, 8.579, 16.374], [9.409, 5.612, 15.281], [2.58, 5.564, 17.015], [5.411, 9.091, 20.616], [9.791, 7.132, 16.604], [3.838, 8.788, 14.308], [3.881, 6.863, 13.854], [8.057, 1.562, 15.148], [3.92, 7.764, 18.512], [9.191, 1.512, 21.111]]}, "run_times": ["melt and quench of 2 cells with the learned potential PET-MAD, 64 runs (160 atoms): 2,066 to 4,854 s each on 4 vCPUs (AMD EPYC, Intel Xeon).", "r²SCAN relaxation, 127 runs (160 atoms): 124 to 1,353 s each on 16 vCPUs (AMD EPYC, Intel Xeon).", "HSE06 single point, 4 runs (160 atoms): 469 to 1,361 s each on 16 vCPUs (AMD EPYC, Intel Xeon)."]}